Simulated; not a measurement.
{"formula": "KMoCl6", "space_group": "Cm", "property": "magnetic ground state among collinear orders", "method": {"name": "r²SCAN+U+rVV10 (U = 2.7 eV on Mo)", "program": "dft", "known_error": "On oxides and halides with a U in our tests, it told rightly whether a magnet has a net moment or is an antiferromagnet in 158 of 184, missed measured ordered moments by 0.3 μB on average, and gave an order to 10 of 11 that really have none. Its competing phases and elements may have used any of our builds. Put on one zero, their energies agreed within 0.13 meV per atom in nine of ten, but about one magnetic run in fifty ended in another state."}, "notes": ["The moments are spins alone, and a site's is that within a sphere whose radius is about 0.4 of its atom's shortest bond. That holds only a third to three quarters of a 4d or 5d ion's spin.", "A label such as Cl2 counts that element's sites, in the structure's order.", "With a U, an order of the d orbitals can distort a crystal far more than it really does."], "caution": "Some of these results are doubtful; see the notes after them.", "structure": {"cell": {"a": 10.923, "b": 7.31, "c": 7.65, "beta": 132.63}, "sites": [["K", "2a", 0, 0, 0], ["Mo", "2a", 0.2377, 0, 0.7137], ["Cl", "2a", 0.5211, 0, 0.0271], ["Cl", "2a", 0.9553, 0, 0.4022], ["Cl", "4b", 0.2114, 0.2292, 0.9049], ["Cl", "4b", 0.2658, 0.2283, 0.524]], "relaxed_in": "r²SCAN+U+rVV10 (U = 2.7 eV on Mo)", "starting_structure": "a calculated one, made by putting other elements into a structure from the Materials Project or the Crystallography Open Database and relaxing it with the learned potential PET-OMat"}, "values": {"magnetic_order": "antiferromagnetic", "kind_of_order_is_decided_in_this_method": true, "net_moment_μB_per_formula_unit": 0.0, "site_moments_μB": {"Mo": [0.76, -0.76], "Cl2": [0.04, -0.04], "Cl1": [0.04, -0.04]}, "list_of_orders": [{"order": "the ground state's order (spins opposed in half of the Mo–Mo pairs at 6.57 Å and half at 6.72 Å)", "energy_meV_per_magnetic_atom": -1.1}, {"order": "spins opposed in all of the Mo–Mo pairs at 6.57 Å and none at 6.72 Å", "energy_meV_per_magnetic_atom": -0.2}, {"order": "spins opposed in none of the Mo–Mo pairs at 6.57 Å and all at 6.72 Å", "energy_meV_per_magnetic_atom": -0.2}, {"order": "parallel spins", "energy_meV_per_magnetic_atom": 0}]}, "ground_state": {"method": "r²SCAN+U+rVV10", "program": "dft", "energy_above_hull_meV_per_atom": 30}, "notes_on_the_results": {"notes": ["By their coarse meshes of k-points, the list's energies can be several meV off.", "The crystal's relaxation began in space group F-43m with 8 atoms in the primitive cell, and didn't keep that symmetry.", "Another structure of this formula, one built by analogy with a form of KMoBr₆, in space group C2/c, lies 15 meV per atom below the crystal.", "Spins are opposed in half of the Mo–Mo pairs at 6.57 Å and in half at 6.72 Å. The spins form alternating (1 1 −1) layers, 5.3 Å apart. In the usual cubic axes of the undistorted crystal, they are (100) layers. With its spins parallel, the net moment is 1.00 μB per formula unit, which counts the spin outside the spheres too.", "This is the lowest state found from nine collinear starts. The list's distances and energies, per Mo, are from rougher runs with fewer k-points, on the structure relaxed from parallel spins. With the full k-points, and relaxed only where that promised a gain, this state lies 1.1 meV per Mo below parallel spins. Relaxing this order promised next to no gain, so its structure is the one to which the parallel start relaxed. The list leaves out further states, from +0.2 up.", "The electrons with a U may settle in several states, and this is the lowest that a search found in this cell. The orbitals with a U have less symmetry than the starting structure, and the atoms were free to follow. A run that starts from free atoms' orbitals, with high parallel spins, ends instead in a metal. That lies 30 meV per atom above the lowest state that a search of the orbitals finds, with both on a starting guess that a learned potential had relaxed and DFT hadn't.", "The gap in r²SCAN+U+rVV10 may be too narrow, but a U on Mo or W can also open a gap in a crystal that is really a metal."]}}